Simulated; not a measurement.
{"what": "Modifying a surface, as before an etch: N replaced by O, on bare ZrN(100)", "coverage": "1 exchange in the cell, which is 1.2 per nm², or 1/8 for each (1×1) cell of the unreconstructed face", "series": "The coverage changes, through 1, 2, 4, 6 and 8 in the cell.", "method": "Plane-wave PAW DFT in our DFT code, with a smooth cutoff centred on 570 eV, a shifted 4×4 mesh, a dipole correction, and Gaussian smearing of 0.2 eV, extrapolated to zero. Slabs and gases were relaxed in r²SCAN+rVV10. RPBE and rev-vdW-DF2 are single points on the r²SCAN+rVV10 structures and lattice, and of those only rev-vdW-DF2 has dispersion. The cell keeps the untreated lattice, so a modified layer can be strained. Energies have no zero-point, thermal or spin–orbit terms, and none is a barrier. Each slab's energy had a search for lower electronic states, spin-polarised ones included. Each gas is the lowest of a few shapes, in each functional's own lowest spin, which needn't be the measured ground state.", "starting_surface": "Zr₃₂N₃₂, over 83.8 Å². The slab was cut from the bulk crystal, with 4 atomic layers. The lowest 2 are held at the bulk's places.", "search": "Basin hopping with short anneals, on the learned potentials PET-MAD-XS and PET-MAD-S (1.6), which have no spin, tried 6,987 structures, with the added atoms on the surface, in its bonds and beneath it. The surface's own atoms could move, but none was added or lost beyond the exchange, which fixes only the net composition. A structure didn't count if a molecule had come off, if two like added atoms had bonded, if one lay among the held atoms, or if it stood over 6 Å above the starting top. DFT calculated 2 of them and relaxed 2, with PET-MAD-S choosing the optimiser's steps. DFT ranked them without spin, apart from the few that had a search for lower states. The lowest in this cell needn't be the real surface's form, nor one that it can reach.", "known_errors": "This surface's values haven't been checked against measurements. On elemental metals, r²SCAN+rVV10 overbound 14 measured adatoms by a mean 12% of their bonds (0.41 eV), and RPBE erred by 5%. Against nine measured enthalpies of reactions among main-group gases, the bare electronic energies were off by a mean 2% (0.16 eV) in r²SCAN+rVV10, 8% in RPBE, 5% in rev-vdW-DF2 and 2% in HSE06. Against four of tungsten's fluorides, which also lack spin–orbit coupling, r²SCAN+rVV10 overbound by a mean 7% (0.9 eV). Removal energies haven't been checked against measurements, and aren't etch rates. They can jump by several eV between coverages, with how well the hole heals. Of about 1,600 whose remaining atoms another calculation also reached, a fifth were over 10% lower with the rest in its lowest known form. RPBE's removal energies can be far below the others'. In one test each on Si, TiN and HfO₂, relaxing the slabs in RPBE at its own volume raised them by 1, 5 and 19% (up to 0.65 eV), which closed under a fifth of that difference. A second search, twice as hard and from another seed, ended over 0.05 eV a cell above or below the first in 3 of 78 plain overlayers, and in 33 of 76 rebuilt layers. Those 33 differed by a median 3% of the mean reaction energy (0.04 eV), and four by over 10%. On the same structures and one k-point, VASP differed from our DFT code by a mean 0.7% in both 173 reaction energies (0.01 eV) and 100 removal energies (0.03 eV).", "lowest_structure_in_r²SCAN+rVV10": "The added atoms lie on the surface, and break none of its back bonds.", "reaction_energies_eV (negative is downhill)": [{"reaction": "N(surface) + H₂O(g) + 1/2 H₂(g) → O(surface) + NH₃(g)", "mean_from_the_starting_surface": {"r²SCAN+rVV10": -0.38, "RPBE": -0.32, "rev-vdW-DF2": -0.37}, "methods_on_its_sign": "they agree"}, {"reaction": "N(surface) + 1/2 O₂(g) → O(surface) + 1/2 N₂(g)", "mean_from_the_starting_surface": {"r²SCAN+rVV10": -1.87, "RPBE": -1.88, "rev-vdW-DF2": -1.96}, "methods_on_its_sign": "they agree"}], "taking_off_an_atom": {"about": "The energy to take one atom of the surface into the gas, alone or with ligands from within 5 Å. PET-MAD-S ranked up to 12 unlike atoms that have enough within that reach, mostly with only their own and the nearest others, and DFT relaxed what the easiest of those left behind. That had no further search, so each value is an upper bound on its reaction's energy in this cell. A lone atom was taken from a modified site. Bonds and moves are net changes, since a like atom can drop into the hole. Only these products were tried.", "from_this_surface": [{"leaves_as": "Zr(g)", "its_unpaired_electrons_in_r²SCAN+rVV10": 4, "energy_eV": {"r²SCAN+rVV10": 8.2, "RPBE": 7.35, "rev-vdW-DF2": 8.79}, "methods_on_the_sign": "they agree", "bonds_cut": {"Zr–N": 5, "Zr–O": 1}, "atoms_tried": 2, "largest_move_of_the_rest_Å": 0.21}, {"leaves_as": "NO(g)", "its_unpaired_electrons_in_r²SCAN+rVV10": 1, "energy_eV": {"r²SCAN+rVV10": 10.41, "RPBE": 8.76, "rev-vdW-DF2": 10.13}, "methods_on_the_sign": "they agree", "bonds_cut": {"Zr–N": 5, "Zr–O": 5}, "its_ligands": "It had none of its 1 ligand, and took 1 from other atoms.", "atoms_tried": 2, "largest_move_of_the_rest_Å": 0.11}], "from_the_starting_surface": [{"leaves_as": "Zr(g)", "its_unpaired_electrons_in_r²SCAN+rVV10": 4, "energy_eV": {"r²SCAN+rVV10": 8.88, "RPBE": 8.31, "rev-vdW-DF2": 9.48}, "methods_on_the_sign": "they agree", "bonds_cut": {"Zr–N": 5}, "atoms_tried": 1, "largest_move_of_the_rest_Å": 0.18}]}, "the_modified_layer": {"about": "All in r²SCAN+rVV10, as means over each group. For the surface's own atoms, two numbers are the values before and after the modification. Bonds are judged by distance. A back bond joins two of the starting surface's atoms, other than H and terminal groups, and counts as broken once it's 25% longer or another atom has gone into it. ICOHP (more negative for a stronger covalent bond, and not a bond energy) and the bond order ICOBI come from our DFT code's own, still provisional projection, and compare only between bonds of the same elements. Bader's charges are left out where their basins are in doubt. Löwdin's depend on the projection, and show only trends.", "added_atoms": [{"atoms": "1 O, bonded to 5 Zr", "height_over_those_Å": 0.5, "Bader_charge_e": -1.51, "Löwdin_charge_e": -0.8, "O–Zr": {"length_Å": 2.373, "range_Å": [2.3, 2.39], "ICOHP_eV": -2.49, "ICOBI": 0.32}}], "lowest_and_highest_added_atom_over_the_starting_top_Å": [-0.09, -0.09], "mean_distance_to_the_nearest_like_added_atom_Å": {"O": 9.15}, "the_surface's_atoms": [{"atoms": "5 Zr, bonded to 1 O of the added atoms", "rise_Å": 0.0, "Bader_charge_e": [1.98, 1.96], "change_of_Löwdin_charge_e": 0.0, "back_bonds_an_atom": {"before": 5.2, "kept": 4.2, "lost_in_the_exchange": 1.0}, "kept_back_bonds": {"to": "N", "length_Å": [2.268, 2.24], "ICOHP_eV": [-3.59, -3.84], "ICOBI": [0.55, 0.593]}}], "broken_back_bonds_in_the_cell": 0}, "levels_eV": {"work_function_before_and_after": {"r²SCAN+rVV10": [2.29, 2.33], "RPBE": [2.13, 2.11], "rev-vdW-DF2": [2.72, 2.74]}, "its_change": {"r²SCAN+rVV10": 0.04, "RPBE": -0.01, "rev-vdW-DF2": 0.01}}, "other_structures": {"others_that_r²SCAN+rVV10_relaxed_to_within_0.01_to_0.2_eV_a_cell": 0, "some_with_other_sites_or_bonds (which needn't be the next lowest)": [{"r²SCAN+rVV10_energy_above_this_one_eV_a_cell": 0.78, "added_atoms": "1 O bonded to 6 Zr, with at least one of those over 0.6 Å above it. Broken bonds of the surface's own: 0."}]}, "structure": {"about": "Relaxed in r²SCAN+rVV10, in Cartesian Å, and without its 32 deepest atoms.", "cell": [[9.154, 0.0, 0.0], [0.0, 9.154, 0.0], [0.0, 0.0, 26.0]], "added": ["O 6.87 0.00 8.83"], "others": ["N 6.87 4.58 8.96", "N 2.29 0.00 8.96", "N 9.14 6.88 8.93", "N 4.59 2.27 8.93", "N 4.59 6.88 8.93", "N 9.14 2.27 8.93", "N 2.29 4.58 8.92", "Zr 0.10 0.00 8.78", "Zr 6.87 2.39 8.78", "Zr 6.87 6.76 8.78", "Zr 4.47 0.00 8.78", "Zr 0.02 4.58 8.77", "Zr 2.29 2.31 8.77", "Zr 4.56 4.58 8.77", "Zr 2.29 6.85 8.77", "N 6.87 6.88 6.61", "N 4.59 0.00 6.61", "N 6.87 2.28 6.61", "N 9.14 0.00 6.61", "Zr 6.87 4.58 6.59", "Zr 2.29 0.00 6.59", "N 0.01 4.58 6.59", "N 2.29 6.86 6.59", "N 2.29 2.30 6.59", "N 4.57 4.58 6.59", "Zr 9.15 6.87 6.58", "Zr 9.15 2.28 6.58", "Zr 4.58 6.87 6.58", "Zr 4.58 2.28 6.58", "Zr 2.29 4.58 6.56", "Zr 6.87 0.00 6.53"]}, "run_times": ["r²SCAN+rVV10 relaxation of the starting surface in our DFT code, with other functionals' single points (64 atoms): 1,320 s on 16 vCPUs (AMD EPYC).", "r²SCAN+rVV10 relaxations of a gas in our DFT code, with other functionals' single points, 7 runs (1 to 4 atoms): 29 to 800 s each on 8 vCPUs (AMD EPYC, Intel Xeon).", "relaxations with the treatment undone, on the learned potential PET-MAD-S (1.6): 52 s on 32 vCPUs (AMD EPYC 9755).", "r²SCAN+rVV10 relaxations of the surfaces that products leave behind, in our DFT code, with other functionals' single points, 2 runs (63 atoms): 654 to 1,425 s each on 32 vCPUs (AMD EPYC, Intel Xeon).", "basin hopping on the learned potentials PET-MAD-XS and PET-MAD-S (1.6), 2 runs (64 atoms): 428 to 592 s each on 16 vCPUs (AMD EPYC, Intel Xeon).", "r²SCAN+rVV10 relaxations of a coverage's candidates in our DFT code, with other functionals' single points (64 atoms): 2,013 s on 32 vCPUs (Intel Xeon)."]}